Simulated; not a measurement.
{"formula": "CeGaSbO6", "space_group": "P-31c", "property": "effective masses", "method": {"name": "r²SCAN without spin–orbit coupling or phonons, as the bare bands' conductivity masses, averaged over each edge's carriers at 300 K", "program": "The DFT code and BoltzTraP2 26.3.1"}, "notes": ["A carrier's mass is the harmonic mean over directions.", "The distance to the next band is the least at one k-point, among the states within 0.1 eV of the edge.", "Spin–orbit coupling on its heavy atoms can change the masses markedly.", "Values are capped at 50 mₑ. A heavier mass is only rough, and the interpolation's noise can make it far too light.", "Coordinates of k are in the reciprocal axes of the conventional cell.", "The remaining notes are on the crystal's structure and ground state.", "The gap in r²SCAN is typically 20 to 30% too narrow, by our tests."], "caution": "Some of these results are doubtful; see the notes after them.", "values": {"electron_mass_mₑ": "over 50", "electron_masses_by_direction_mₑ": {"in the ab plane": "over 50", "along c": "over 50"}, "electron_density_of_states_mass_mₑ": "over 50", "conduction_bottom_at": "near k = (0.66, −0.33, 0.35)", "distance_to_the_next_conduction_band_eV": 0.0, "hole_mass_mₑ": 2.4, "hole_masses_by_direction_mₑ": {"in the ab plane": 2.5, "along c": 2.3}, "hole_density_of_states_mass_mₑ": 9.3, "effective_density_of_valence_states_at_300_K_per_cm3": 7.1e+20, "valence_top_at": "near k = (0.25, 0, 0)", "distance_to_the_next_valence_band_eV": 0.07}, "structure": {"cell": {"a": 5.147, "c": 9.815}, "sites": [["Ce", "2b", 0, 0, 0], ["Ga", "2c", "1/3", "2/3", 0.25], ["Sb", "2d", "2/3", "1/3", 0.25], ["O", "12i", 0.0001, 0.3573, 0.6388]], "relaxed_in": "r²SCAN", "starting_structure": "a calculated one from the Alexandria database"}, "ground_state": {"method": "r²SCAN", "program": "dft", "energy_above_hull_meV_per_atom": 46, "magnetic_order": "none"}, "notes_on_the_results": {"notes": ["Electrons, whose edge lies at a point near k = (0.66, −0.33, 0.35): 290 mₑ in the ab plane and 310 along c, with a harmonic mean of 300. Their density-of-states mass, with all bands and valleys, is 55 mₑ. At the edge's own wavevector, the next band lies 0.02 eV higher. Among the states within 0.1 eV of the edge, that vertical distance falls to zero.", "HSE06 puts the conduction bottom at Γ, so the electrons' masses may differ from these.", "With spin–orbit coupling the conduction bottom is at Γ, so the electrons' masses may differ from these.", "The gap of these bands, 1.86 eV, is well under HSE06's with spin–orbit coupling, 3.30, so their edges may be other states than the real ones, or have other shapes.", "The conduction band may be cerium's 4f, which r²SCAN misplaces.", "A check of the slopes at some points suggests that the interpolation makes the electrons about 9% too heavy."], "on_the_method": {"known_error": "We have no test on bands as narrow as its electrons', whose masses depend strongly on the functional, and whose real carriers often hop as small polarons."}}, "run_times": {"this_property": ["r²SCAN single point with band energies, 2 runs (18 atoms, 48 k-points): 10 s (bands at 2 k-points) and 23 s (bands at 40 k-points) on 4 vCPUs (Intel Xeon).", "r²SCAN single point with band energies, 4 runs (18 atoms, 48 k-points): from 8 s (bands at 85 k-points) to 38 s (bands at 320 k-points) on 16 vCPUs (Intel Xeon), summing to 1.9 min.", "BoltzTraP2, band interpolation and Boltzmann transport (18 atoms, 18 bands, 320 irreducible k-points): 14 s on 4 vCPUs (AMD EPYC).", "Together these used 33 vCPU-minutes."]}}